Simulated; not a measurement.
{"formula": "NaTlCuCl6", "space_group": "C2", "property": "relaxed structure and formation energy", "method": {"name": "r²SCAN+U+rVV10 (U = 3 eV on Cu)", "program": "dft", "known_error": "On oxides, oxysalts and halides of mono- and divalent Cu in our tests, each left out of the fit of its elements' energies, it missed measured formation enthalpies by 0.02 eV per atom on average. Its competing phases and elements may have used any of our builds. Put on one zero, their energies agreed within 0.13 meV per atom in nine of ten, but about one magnetic run in fifty ended in another state."}, "notes": ["A learned potential took the relaxation's first steps, and DFT finished it. No distortion of lower symmetry was looked for, except any that an order of spins or orbitals brings, so the crystal may be unstable against one.", "The values with spin–orbit coupling rest on a further run, with no atom moved and the spins started along c. All the others leave it out.", "The hull is built from a list of measured and predicted phases of these elements, in the same method. Most of those were relaxed by a learned potential and then loosely by DFT, which in a few left the potential's cell as it was.", "The energies of the metals with a U, and of O₂, F₂ and Cl₂, each have a shift that is fitted to measured formation enthalpies.", "A label such as Cl1 counts that element's sites, in the structure's order.", "The formation energy is relative to bcc Na, hcp Tl, Cu's fitted energy and Cl₂'s fitted energy.", "Our list of phases has no other structure of this formula, so none was compared.", "Its gap is called direct or indirect in the zone of the magnetic cell, which is twice as large as the crystal's primitive cell and folds its bands.", "In our tests on five chlorides and bromides, the gap in r²SCAN with a U was up to 1.5 eV too narrow.", "r²SCAN+U+rVV10 can choose the wrong magnetic order, or give one to a crystal that really has none.", "Where Cu is beyond divalent, the gap and the moments can be false: r²SCAN with a U gave both to LaCuO₃, whose films are paramagnetic metals (Wang et al., arXiv:2504.07369, 2025).", "With a U, an order of the d orbitals can distort a crystal far more than it really does."], "caution": "Some of these results are doubtful; see the notes after them.", "values": {"formation_energy_eV_per_atom": -1.08, "energy_above_hull_meV_per_atom": 16, "band_gap_eV": 1.6, "gap_is_direct": true, "least_direct_gap_eV": 1.6, "density_g_per_cm3": 3.84, "volume_Å3_per_atom": 24.2, "magnetic_order": "antiferromagnetic", "kind_of_order_is_decided_in_this_method": true, "net_moment_μB_per_formula_unit": 0.0, "formation_energy_with_spin_orbit_eV_per_atom": -1.07, "band_gap_with_spin_orbit_eV": 1.59, "dimensions_of_bonding": 3, "is_polar": true, "nearest_neighbours_Å": {"Cu–Cl": 2.31, "Tl–Cl": 2.51, "Na–Cl": 2.76}, "neighbours": {"Na": "6 Cl (2 at 2.76, 2 at 2.81 and 2 at 2.85 Å) [NaCl₆ octahedron, angles 81 to 97°]", "Tl": "6 Cl (2 at 2.51, 2 at 2.62 and 2 at 2.69 Å) [TlCl₆ octahedron, angles 77 to 101°]", "Cu": "6 Cl (2 at 2.31, 2 at 2.33 and 2 at 2.73 Å) [CuCl₆ octahedron, uneven bonds, angles 87 to 94°]", "Cl1": "1 Cu at 2.33 Å, 1 Tl at 2.62 Å and 1 Na at 2.85 Å", "Cl2": "1 Cu at 2.31 Å, 1 Tl at 2.69 Å and 1 Na at 2.81 Å", "Cl3": "1 Tl at 2.51 Å, 1 Cu at 2.73 Å and 1 Na at 2.76 Å"}, "shortest_distances_of_other_pairs_Å": {"Tl–Cu": 3.7}, "lowest_mixture_of_other_formulas": [{"formula": "Na3TlCl6", "space_group": "P-31c", "share_of_atoms": 0.37, "formation_energy_eV_per_atom": -1.598, "structure_is_by_analogy": true}, {"formula": "CuCl2", "space_group": "C2/m", "share_of_atoms": 0.333, "formation_energy_eV_per_atom": -0.754, "structure_is_from": "the Materials Project"}, {"formula": "TlCl3", "space_group": "C2/m", "share_of_atoms": 0.296, "formation_energy_eV_per_atom": -0.855, "structure_is_from": "the Materials Project"}], "energy_above_that_mixture_meV_per_atom": 16}, "structure": {"cell": {"a": 6.716, "b": 10.689, "c": 6.081, "beta": 93.78}, "sites": [["Na", "2a", 0, 0, 0], ["Tl", "2b", 0, 0.6706, 0.5], ["Cu", "2b", 0, 0.3245, 0.5], ["Cl", "4c", 0.1363, 0.4793, 0.7334], ["Cl", "4c", 0.1641, 0.1742, 0.7172], ["Cl", "4c", 0.1833, 0.8196, 0.759]], "relaxed_in": "r²SCAN+U+rVV10 (U = 3 eV on Cu)", "before_relaxation": {"source": "a calculated one from the Alexandria database", "space_group": "P312", "cell": {"a": 6.549, "c": 6.27}, "sites": [["Na", "1a", 0, 0, 0], ["Tl", "1d", "1/3", "2/3", 0.5], ["Cu", "1f", "2/3", "1/3", 0.5], ["Cl", "6l", 0.3714, 0.0206, 0.7297]]}}, "notes_on_the_results": {"notes": ["The lowest orders that were compared lie within 1 meV per magnetic atom of each other, so in this method the crystal would order only below about 10 K, if at all, unless other pairs of spins couple more strongly.", "The crystal's relaxation began in space group P312 with 9 atoms in the primitive cell, and didn't keep that symmetry.", "Through its 6 Cl, Na shares corners with 6 Tl and 6 Cu. Through its 6 Cl, Tl shares edges with 3 Cu, and corners with 6 Na. Through its 6 Cl, Cu shares edges with 3 Tl, and corners with 6 Na.", "Occupations of the d shells' natural orbitals, out of 1 for each spin, with U = 3 eV on Cu: Cu, majority 1.00 × 3, 0.99 × 2 and minority 1.00 × 3, 0.99, 0.43.", "The electrons with a U may settle in several states, and this is the lowest that a search found in this cell. The orbitals with a U have less symmetry than the starting structure, and the atoms were free to follow."]}, "run_times": {"relaxation_and_ground_state": ["The learned potential PET-MAD, first guess at the structure, which DFT may not use (9 atoms): 10 s on 4 vCPUs (AMD EPYC).", "r²SCAN+U+rVV10 single point (9 atoms, 4×4×4 k-mesh, spin-polarised): 59 s on 4 vCPUs (Intel Xeon).", "r²SCAN+U+rVV10 search for the lowest filling of the orbitals, 3 runs (spin-polarised, light settings): from 31 s (18 atoms, 6 k-points) to 2.4 min (9 atoms, 12 k-points) on 4 vCPUs (Intel Xeon), summing to 4.2 min.", "r²SCAN+U+rVV10 single point, 12 runs: from 12 s (9 atoms, 48 k-points, light settings) to 53 s (9 atoms, 4×4×4 k-mesh, spin-polarised) on 4 vCPUs (Intel Xeon), summing to 6.2 min.", "r²SCAN+U+rVV10 single point, 7 runs (spin-polarised): from 8 s (18 atoms, 24 k-points, light settings) to 40 s (18 atoms, 90 k-points) on 16 vCPUs (Intel Xeon), summing to 2.1 min.", "r²SCAN+U+rVV10 relaxation, 2 runs (9 atoms, spin-polarised): 26 s (96 k-points, 7 steps) and 30 s (48 k-points, 6 steps) on 16 vCPUs (Intel Xeon).", "r²SCAN+U+rVV10 single point with band energies, 3 runs (18 atoms, spin-polarised): from 10 s (18 k-points, bands at 13 k-points) to 62 s (90 k-points, bands at 76 k-points) on 16 vCPUs, summing to 2.0 min.", "r²SCAN+U+rVV10+SOC single point with band energies (18 atoms, 18 k-points, bands at 13 k-points): 16 s on 16 vCPUs (AMD EPYC).", "Together these used 2.2 vCPU-hours."]}}